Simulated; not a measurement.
{"formula": "C14H16Cl2N4O4", "space_group": "C2/c", "property": "Bader charges", "method": {"name": "r²SCAN+rVV10, with Bader's analysis of the density", "program": "our DFT code", "known_error": "In our tests on over 100 crystals, our DFT code's and VASP's mean charges of an element differed by 0.01 e in the median, and by about 0.3 e at most, in perchlorates, where our DFT code's match a calculation with all the electrons."}, "notes": ["Sites are numbered by element in the order of the structure's list, and are given only where an element's atoms differ by 0.05 e or more.", "A Bader charge is not an oxidation state: in a salt it's usually smaller, and in an alloy it also counts how the atoms share the space.", "Our own script averages the atoms' charges, and gives any maximum of the density on a bond between two like atoms of a non-metal or metalloid to those atoms.", "The remaining notes are on the crystal's structure and ground state.", "In a crystal of molecules, the gap in r²SCAN+rVV10 was typically 35 to 45% narrower than by G₀W₀ in our tests."], "values": {"mean_charges_e": {"C": 0.59, "H": 0.22, "O": -1.2, "N": -1.36, "Cl": -0.76}, "charges_of_unlike_sites_e": {"C1": 0.46, "C2": 2.16, "C3": -0.01, "C4": 0.02, "C5": 0.5, "C6": 0.46, "C7": 0.56, "H1": 0.08, "H2": 0.06, "H3": 0.17, "H4": 0.11, "H5": 0.5, "H6": 0.15, "H7": 0.14, "H8": 0.52, "O1": -1.25, "O2": -1.15}, "mean_basin_volumes_Å3": {"C": 8.7, "H": 4.9, "O": 15.1, "N": 13.7, "Cl": 35.7}}, "structure": {"cell": {"a": 21.299, "b": 4.828, "c": 17.74, "beta": 121.92}, "sites": [["C", "8f", 0.0023, 0.0114, 0.2096], ["C", "8f", 0.0627, 0.2211, 0.6511], ["C", "8f", 0.0943, 0.4276, 0.5156], ["C", "8f", 0.1155, 0.4563, 0.9607], ["C", "8f", 0.1253, 0.4705, 0.1022], ["C", "8f", 0.1655, 0.2407, 0.9904], ["C", "8f", 0.1764, 0.255, 0.1293], ["H", "8f", 0.0301, 0.2001, 0.2088], ["H", "8f", 0.0526, 0.0012, 0.3506], ["H", "8f", 0.0542, 0.2608, 0.4919], ["H", "8f", 0.0932, 0.4678, 0.3939], ["H", "8f", 0.1293, 0.4495, 0.221], ["H", "8f", 0.183, 0.1355, 0.9505], ["H", "8f", 0.2027, 0.1648, 0.1952], ["H", "8f", 0.2333, -0.0118, 0.0982], ["O", "8f", 0.0411, 0.0466, 0.5934], ["O", "8f", 0.0448, 0.226, 0.7133], ["N", "8f", 0.1077, 0.4396, 0.6628], ["N", "8f", 0.1937, 0.1484, 0.0735], ["Cl", "8f", 0.1884, 0.2042, 0.3392]], "relaxed_in": "r²SCAN+rVV10", "starting_structure": "a measured one from the Crystallography Open Database"}, "ground_state": {"method": "r²SCAN+rVV10", "program": "our DFT code", "energy_above_hull_meV_per_atom": 211, "magnetic_order": "none"}, "notes_on_the_results": {"notes": ["The remaining notes are on the crystal's structure and ground state.", "Its volume ends 5% smaller than in the measured structure from which it began. The calculation leaves out thermal and zero-point expansion."]}, "run_times": {"this_property": ["Our DFT code, r²SCAN+rVV10 single point with Bader charges (80 atoms, 54 k-points): 47 s on 16 vCPUs (Intel Xeon)."]}}